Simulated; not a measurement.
{"formula": "Y2FeAlO6", "space_group": "P2_1/c", "property": "Bader charges", "method": {"name": "r²SCAN+U (U = 2.5 eV on Fe), with Bader's analysis of the density", "program": "our DFT code", "known_error": "In our tests on over 100 crystals, our DFT code's and VASP's mean charges of an element differed by 0.01 e in the median, and by about 0.3 e at most, in perchlorates, where our DFT code's match a calculation with all the electrons."}, "notes": ["A Bader charge is not an oxidation state: in a salt it's usually smaller, and in an alloy it also counts how the atoms share the space.", "Our own script averages the atoms' charges, and gives any maximum of the density on a bond between two like atoms of a non-metal or metalloid to those atoms.", "The remaining notes are on the crystal's structure and ground state.", "In our tests on oxides, the gap in r²SCAN with a U missed measured ones by 0.5 eV on average, and was about as often too wide as too narrow.", "r²SCAN+U can choose the wrong magnetic order, or give one to a crystal that really has none."], "structure": {"cell": {"a": 5.236, "b": 5.484, "c": 9.151, "beta": 124.89}, "sites": [["Y", "4e", 0.2339, 0.0634, 0.7498], ["Fe", "2a", 0, 0, 0], ["Al", "2d", 0.5, 0, 0.5], ["O", "4e", 0.1544, 0.1923, 0.4491], ["O", "4e", 0.2566, 0.7065, 0.4466], ["O", "4e", 0.3578, 0.0323, 0.2576]], "relaxed_in": "r²SCAN+U (U = 2.5 eV on Fe)", "starting_structure": "a guess, made by putting other elements into another crystal's structure, and relaxing or resizing it with learned potentials"}, "values": {"mean_charges_e": {"Y": 2.24, "Fe": 1.9, "Al": 2.59, "O": -1.49}, "mean_basin_volumes_Å3": {"Y": 11.9, "Fe": 7.3, "Al": 3.2, "O": 12.3}}, "ground_state": {"method": "r²SCAN+U", "program": "our DFT code", "energy_above_hull_meV_per_atom": 16, "magnetic_order": "antiferromagnetic"}, "run_times": {"this_property": ["Our DFT code, r²SCAN+U single point with Bader charges (40 atoms, 96 k-points, spin-polarised): 79 s on 16 vCPUs (AMD EPYC)."]}}